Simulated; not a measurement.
{"formula": "LaFe2Ge2", "space_group": "I4/mmm", "property": "electric field gradients and quadrupole couplings", "method": {"name": "r²SCAN", "program": "dft", "known_error": "In our tests on 74 crystals, none a known magnet or with a U, 83 quadrupole couplings lay typically 10% from the measured ones, but small ones can be far off, and in four salts with nearly degenerate d orbitals Fe's Mössbauer splittings were mostly 1.6 to 3 times too large."}, "notes": ["The gradients are for atoms at rest. Vzz is the tensor's principal value of largest size. A coupling is the size of eQVzz/h, for the isotope's tabulated quadrupole moment Q (Stone, IAEA, INDC(NDS)-0833, 2021).", "The gradients are those of the magnetic state, whose order, uneven filling of the orbitals or slight distortion can give a site a gradient or an asymmetry that the structure's symmetry forbids. Where it makes a site's atoms differ, the largest is given. An NQR line leaves out the hyperfine field of that order, which would split it.", "The remaining notes are on the crystal's structure and ground state.", "r²SCAN puts the magnetic metals Cr, Fe and Co too low in energy beside many of their compounds, so one that has been made can seem unstable, most of all where that element is among its competing phases.", "r²SCAN can give a metal moments that are too large, or that the real one lacks, and can choose the wrong order."], "caution": "Some of these results are doubtful; see the notes after them.", "values": {"sites": {"La": {"Vzz_1e21_V_per_m2": -2.64, "asymmetry": 0.0, "Vzz_axis": "along c", "isotope": "139La", "quadrupole_coupling_size_MHz": 13.1, "highest_NQR_line_MHz": 2.81}, "Fe": {"Vzz_1e21_V_per_m2": -1.22, "asymmetry": 0.0}, "Ge": {"Vzz_1e21_V_per_m2": 9.29, "asymmetry": 0.0, "isotope": "73Ge", "quadrupole_coupling_size_MHz": 44.0, "highest_NQR_line_MHz": 7.34}}}, "structure": {"cell": {"a": 4.085, "c": 10.977}, "sites": [["La", "2a", 0, 0, 0], ["Fe", "4d", 0, 0.5, 0.25], ["Ge", "4e", 0, 0, 0.3788]], "relaxed_in": "r²SCAN", "starting_structure": "a calculated one from the Materials Project"}, "ground_state": {"method": "r²SCAN", "program": "dft", "energy_above_hull_meV_per_atom": 43, "magnetic_order": "ferromagnetic"}, "notes_on_the_results": {"notes": ["At Fe and Ge, a coarser mesh of k-points may change the gradient by up to a quarter, or by 0.04 × 10²¹ V/m² where it is small."]}, "run_times": {"this_property": ["r²SCAN single point with electric field gradients (5 atoms, 4,608 k-points, spin-polarised): 54 s on 16 vCPUs (Intel Xeon).", "r²SCAN single point with electric field gradients (5 atoms, 2,048 k-points, spin-polarised): 34 s on 4 vCPUs (AMD EPYC).", "Together these used 17 vCPU-minutes."]}}